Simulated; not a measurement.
{"stack_from_the_bottom_up": "Rh(111) | one sheet of graphene | Rh(111)", "subject": "The electrical resistance and the adhesion of a thin crystalline layer between two conductors, as at the floor of a via in a chip's wiring.", "series": ["Conductors on both sides of one sheet of graphene (what changes is the conductor, and with it the match of the lattices)", "Rh(111) | one sheet of graphene | another conductor (what changes is that conductor, and with it the match of the lattices)", "Liners between two crystals of Rh(111) (what changes is the liner, which is one sheet, a film of about 1 nm, or a few such films)"], "method": {"structure": "Plane-wave PAW r²SCAN+rVV10 in our DFT code, at 0 K, with a smooth cutoff centred on 450 eV and no spin–orbit coupling. The slab has 162 atoms and 82 Å², with vacuum beyond it and a dipole correction. Its crystals share one plane lattice, at which each bulk was relaxed along the normal. Each lead's outer planes keep that bulk's spacing, and the upper ones move as one block. The rest was relaxed with 12 k-points in the plane and 0.2 eV of Gaussian smearing, without spin.", "search": "The learned potentials PET-MAD-XS and PET-MAD proposed forms, in 585 relaxations and short anneals. Those varied each crystal's translation and twin, and the number of each lead's atoms at its face (by whole formula units), which come from or go to its bulk. 2 of 2 independent searches ended within 0.01 J/m² of PET-MAD's lowest. r²SCAN+rVV10 relaxed 5 forms, and the lowest that kept both leads' crystals whole is given. The faces, their terminations and orientation, and the repeat were chosen, and not searched. The interfaces were kept sharp, so mixing and reaction weren't tried.", "resistance": "Landauer transmission at zero bias between two semi-infinite perfect crystals, from plane-wave PAW DFT in our DFT code, in r²SCAN, PBEsol and LAK (the meta-GGA of Lebeda, Aschebrock and Kümmel), all on one structure. The junction's potential comes from a slab of 292 atoms, with about 15 Å or more of each crystal, k-points that span 38 Å or more, a Gaussian smearing of 0.1 eV and no search for lower electronic states. Each crystal's potential comes from a bulk run of its own. The plane waves fade out smoothly around 450 eV in r²SCAN, 390 eV in PBEsol and 570 eV in LAK. The conductance per area, G, is averaged over the electrons' energies at 300 K, with the atoms at rest, and is summed over 74 inequivalent k-points in r²SCAN, on a fixed mesh of 12×12. With G₁ and G₂ the perfect crystals' ballistic conductances, the specific resistance is 1/G − (1/G₁ + 1/G₂)/2, a formula that takes the arriving electrons' directions to be randomised. 1 fΩ m² is 10⁻¹⁵ Ω m².", "adhesion": "The work of adhesion parts two materials. A bare lead is left with a perfect, pure face, for which any atoms come from or go to its bulk, and a film stays on its other side. The stack has the same layers from both ends, so only its upper side was parted. Each half keeps the stack's plane lattice, and was shaken and relaxed by r²SCAN+rVV10, with no search for reconstructions. The energies are single points with 22 k-points and 0.15 eV of smearing, extrapolated to none, each with a search for lower electronic states, which tries other magnetic orders in r²SCAN+rVV10 only. rev-vdW-DF2 and vdW-DF-cx use r²SCAN+rVV10's structures, scaled evenly to their own mean volume of the two leads."}, "checks_and_errors": {"resistance": "This method missed its lab check. On sharp joins of 27 pairs of elemental metals, the main method differed from the resistances measured in cold, mostly sputtered multilayers by a factor of 1.8 on average, with 16 too high, and several off by over threefold. A magnet counted by a quarter of the sum of its two spins' resistances. Without the 4 pairs that mix most in those samples the mean factor was 1.6. Where two pairs' measurements differ by over 75%, it ordered them rightly 83% of the time. Through a layer of h-BN it was many orders of magnitude under the one measurement, whose transferred sheet may not have been in clean contact. We found no usable measurement for a conducting liner, a residue or a compound's join. As a second code, SIESTA with TBtrans repeated 88 of our smaller junctions in PBEsol, on the same structures and by the same formula. Of those, 53 had a liner or residue, and 81 were drawn at random. It gave no result on 2 more. It hadn't finished 2 more. Our DFT code's whole resistance differed from SIESTA's by a median 1.9%, and by at most 17%.", "adhesion": "Works of adhesion missed our lab check, on 12 similar pairs, nearly all with Cu. Clean cells at 0 K differed from the measurements, most of which were made hot, by 99% of their size on average (10 too high).", "our_tests_of_these_stacks": "In 12 stacks, longer leads with refined k-points moved the resistance by under 4%, but by 9% through graphene. In eight, denser k-points moved the work by under 1%. Relaxing 4 Å more of each lead moved the work by up to 3%, and the resistance by up to 4% in six joins and by 5, 9 and 21% through three crystalline films. In 11 such stacks drawn at random, a search of twice the effort from another seed found a form over 0.01 J/m² lower once, by 0.08 J/m². The match matters more: Mo(001) | TiN(001) | Mo(001) had about three times the resistance and twice the adhesion with Mo[100] along TiN[110], atom for atom, as with their cube axes aligned, at 8:9 cells.", "limits": "The film has no vacancies or grain boundaries, and its atoms are at rest, so it lacks a real film's own resistivity, and its resistance needn't rise with its thickness. A real liner is often amorphous, off its formula or oxidised. A small repeat has no widely spaced misfit dislocations, and fixes the crystals' orientation and strain."}, "layers_in_r²SCAN+rVV10": {"lower Rh": {"crystal": "fcc", "surface_cells": 13, "principal_strains_in_the_plane_percent": [0.8, 0.8], "strain_along_the_normal_percent": -0.5}, "graphene": {"crystal": "graphene", "surface_cells": 16, "principal_strains_in_the_plane_percent": [-0.8, -0.8], "height_from_its_lowest_atom_to_its_highest_A": 1.1, "mean_and_largest_distance_of_an_atom_from_its_crystal's_site_A": [0.31, 0.55], "least_angle_between_its_closest_rows_(zigzag_in_the_sheet)_and_those_of_the_crystal_below_deg": 14}, "upper Rh": {"crystal": "fcc", "surface_cells": 13, "principal_strains_in_the_plane_percent": [0.8, 0.8], "strain_along_the_normal_percent": -0.5, "least_angle_between_its_closest_rows_(zigzag_in_the_sheet)_and_those_of_the_crystal_below_deg": 14, "orientation": "the lower lead's"}, "atoms_added_to_the_lower_and_the_upper_lead's_perfect_face": [0, 0]}, "resistance": {"by_method": {"r²SCAN": {"specific_resistance_fOhm_m2": 1.55, "conductance_per_fOhm_m2": 0.5005, "perfect_crystal's_ballistic_conductance_per_fOhm_m2": 2.21, "percent_of_channels_reflected": 77.3, "change_in_the_resistance_on_every_other_k_point_percent": -1.0}, "PBEsol": {"specific_resistance_fOhm_m2": 1.44, "conductance_per_fOhm_m2": 0.5276, "perfect_crystal's_ballistic_conductance_per_fOhm_m2": 2.19, "percent_of_channels_reflected": 75.9, "change_in_the_resistance_on_every_other_k_point_percent": -0.5}, "LAK": {"specific_resistance_fOhm_m2": 1.66, "conductance_per_fOhm_m2": 0.4746, "perfect_crystal's_ballistic_conductance_per_fOhm_m2": 2.24, "percent_of_channels_reflected": 78.8, "change_in_the_resistance_on_every_other_k_point_percent": -1.5}}, "range_across_methods_as_percent_of_their_mean": 14.3, "what_it_adds_to_a_via_of_10_by_10_nm_in_r²SCAN_ohm": 15.5}, "adhesion": {"graphene | upper Rh": {"work_of_adhesion_J_m2": {"r²SCAN+rVV10": 1.41, "rev-vdW-DF2": 1.23, "vdW-DF-cx": 1.49}, "work_functions_of_the_parted_faces_in_r²SCAN+rVV10_eV": {"lower half": 3.92, "upper half": 5.21}}}, "other_low_forms": [{"r²SCAN+rVV10_energy_over_the_given_form_J_m2": 0.01, "r²SCAN_specific_resistance_fOhm_m2": 1.41}], "with_copper_for_comparison": {"Cu(111) | one sheet of graphene | Cu(111)": {"specific_resistance_fOhm_m2": {"r²SCAN": 21.9, "PBEsol": 17.9, "LAK": 26.0}, "work_of_adhesion_J_m2": {"r²SCAN+rVV10": 0.52, "rev-vdW-DF2": 0.4, "vdW-DF-cx": 0.48}}}, "bonds_and_charges_in_r²SCAN+rVV10": {"lower Rh | graphene": {"spacing_of_the_two_first_layers_A": 2.45, "their_ranges_of_heights_A": [0.26, 1.1], "pairs_of_the_two_materials": {"Rh-C": {"shortest_A": 2.08, "within_2.62_A": {"per_nm2": 20.7, "mean_A": 2.28}}}, "atoms_at_the_interface": {"lower Rh": {"Rh": {"atoms": 13, "mean_bader_charge_e": 0.04, "mean_hirshfeld_moment_muB": -0.01}}, "graphene": {"C": {"atoms": 32, "mean_bader_charge_e": -0.05, "mean_hirshfeld_moment_muB": 0.0}}}}, "graphene | upper Rh": {"spacing_of_the_two_first_layers_A": 2.45, "their_ranges_of_heights_A": [1.1, 0.26], "pairs_of_the_two_materials": {"C-Rh": {"shortest_A": 2.08, "within_2.62_A": {"per_nm2": 20.7, "mean_A": 2.28}}}, "atoms_at_the_interface": {"graphene": {"C": {"atoms": 32, "mean_bader_charge_e": -0.05, "mean_hirshfeld_moment_muB": 0.0}}, "upper Rh": {"Rh": {"atoms": 13, "mean_bader_charge_e": 0.04, "mean_hirshfeld_moment_muB": -0.01}}}}, "the leads' deeper relaxed planes": {"lower Rh": {"Rh": {"atoms": 26, "mean_bader_charge_e": 0.01, "mean_hirshfeld_moment_muB": -0.05}}, "upper Rh": {"Rh": {"atoms": 26, "mean_bader_charge_e": 0.01, "mean_hirshfeld_moment_muB": -0.05}}}, "net_bader_charge_e_per_nm2": {"lower Rh": 0.9, "graphene": -1.9, "upper Rh": 0.9}}, "notes": ["The graphene is buckled or distorted, with its atoms 0.3 Å from its crystal's sites on average, and up to 0.6 Å.", "r²SCAN+rVV10 found moments of up to 0.4 μB in the stack, 0.5 μB in the lower half and 0.5 μB in the upper half, counting the slab's far faces. The other methods' single points lost them, so those moments may be an artefact of r²SCAN+rVV10."], "structure": {"about": "The relaxed slab. Its first 26 atoms and its next 26 are perfect crystal, which the lower and the upper lead continue.", "cell_A": [[9.7386, 0.0, 0.0], [-4.8693, 8.4339, 0.0], [0.0, 0.0, 36.0]], "atoms_A": [["Rh", 5.244, 4.325, 8.677], ["Rh", 4.495, 6.92, 8.677], ["Rh", 8.615, 1.081, 8.677], ["Rh", -1.873, 3.676, 8.677], ["Rh", -2.622, 6.271, 8.677], ["Rh", 1.498, 0.433, 8.677], ["Rh", 0.749, 3.028, 8.677], ["Rh", 0.0, 5.623, 8.677], ["Rh", -0.749, 8.218, 8.677], ["Rh", 3.371, 2.379, 8.677], ["Rh", 2.622, 4.974, 8.677], ["Rh", 1.873, 7.569, 8.677], ["Rh", 5.993, 1.73, 8.677], ["Rh", 4.12, 5.406, 6.5], ["Rh", 3.371, 8.001, 6.5], ["Rh", 7.491, 2.163, 6.5], ["Rh", 6.742, 4.758, 6.5], ["Rh", -3.746, 7.353, 6.5], ["Rh", 0.375, 1.514, 6.5], ["Rh", -0.375, 4.109, 6.5], ["Rh", -1.124, 6.704, 6.5], ["Rh", 2.997, 0.865, 6.5], ["Rh", 2.247, 3.46, 6.5], ["Rh", 1.498, 6.055, 6.5], ["Rh", 5.618, 0.216, 6.5], ["Rh", 4.869, 2.811, 6.5], ["Rh", 5.615, 0.221, 26.616], ["Rh", 4.866, 2.816, 26.616], ["Rh", 4.117, 5.411, 26.616], ["Rh", 3.368, 8.006, 26.616], ["Rh", 7.488, 2.167, 26.616], ["Rh", 6.739, 4.762, 26.616], ["Rh", -3.749, 7.357, 26.616], ["Rh", 0.372, 1.519, 26.616], ["Rh", -0.378, 4.114, 26.616], ["Rh", -1.127, 6.709, 26.616], ["Rh", 2.993, 0.87, 26.616], ["Rh", 2.244, 3.465, 26.616], ["Rh", 1.495, 6.06, 26.616], ["Rh", 1.87, 7.574, 28.794], ["Rh", 5.99, 1.735, 28.794], ["Rh", 5.241, 4.33, 28.794], ["Rh", 4.492, 6.925, 28.794], ["Rh", 8.612, 1.086, 28.794], ["Rh", -1.876, 3.681, 28.794], ["Rh", -2.625, 6.276, 28.794], ["Rh", 1.495, 0.437, 28.794], ["Rh", 0.746, 3.032, 28.794], ["Rh", -0.003, 5.627, 28.794], ["Rh", -0.752, 8.222, 28.794], ["Rh", 3.368, 2.384, 28.794], ["Rh", 2.619, 4.979, 28.794], ["Rh", 8.588, 1.044, 15.239], ["Rh", -1.842, 3.637, 15.216], ["Rh", -2.664, 6.264, 15.271], ["Rh", 1.479, 0.479, 15.24], ["Rh", 0.779, 2.997, 15.273], ["Rh", 0.001, 5.624, 15.016], ["Rh", -0.799, 8.215, 15.216], ["Rh", 3.4, 2.394, 15.114], ["Rh", 2.644, 5.021, 15.216], ["Rh", 1.887, 7.613, 15.273], ["Rh", 5.97, 1.751, 15.114], ["Rh", 5.241, 4.296, 15.115], ["Rh", 4.544, 6.918, 15.24], ["Rh", 7.508, 2.169, 13.022], ["Rh", 6.75, 4.767, 13.015], ["Rh", -3.743, 7.359, 13.041], ["Rh", 0.37, 1.516, 13.041], ["Rh", -0.367, 4.098, 12.977], ["Rh", -1.138, 6.707, 12.978], ["Rh", 2.993, 0.852, 13.023], ["Rh", 2.238, 3.465, 13.015], ["Rh", 1.508, 6.071, 12.978], ["Rh", 5.622, 0.21, 13.016], ["Rh", 4.87, 2.813, 12.995], ["Rh", 4.11, 5.419, 13.023], ["Rh", 3.375, 8.0, 13.041], ["Rh", 6.363, 3.235, 10.833], ["Rh", 5.618, 5.846, 10.834], ["Rh", 0.0, 0.001, 10.835], ["Rh", -0.751, 2.582, 10.837], ["Rh", -1.509, 5.186, 10.83], ["Rh", -2.259, 7.794, 10.838], ["Rh", 1.868, 1.944, 10.834], ["Rh", 1.133, 4.536, 10.83], ["Rh", 0.375, 7.148, 10.83], ["Rh", 4.489, 1.306, 10.833], ["Rh", 3.755, 3.894, 10.833], ["Rh", 3.01, 6.494, 10.838], ["Rh", 7.122, 0.646, 10.834], ["C", 4.86, 5.639, 17.94], ["C", 2.475, 5.602, 17.338], ["C", -0.001, 5.625, 17.096], ["C", -2.466, 5.618, 17.371], ["C", -3.648, 7.715, 17.771], ["C", 3.631, 7.738, 17.775], ["C", 1.225, 7.763, 17.371], ["C", -1.22, 7.782, 17.339], ["C", 2.425, 1.394, 17.941], ["C", 0.012, 1.422, 17.775], ["C", 7.319, 1.408, 17.942], ["C", 4.874, 1.375, 18.087], ["C", 3.619, 3.528, 18.087], ["C", 1.237, 3.494, 17.371], ["C", -1.259, 3.492, 17.34], ["C", 6.11, 3.538, 18.086], ["C", 4.854, 7.017, 17.519], ["C", 2.442, 7.045, 17.353], ["C", -0.008, 7.064, 17.207], ["C", -2.452, 7.031, 17.352], ["C", 1.235, 0.701, 17.52], ["C", 8.515, 0.724, 17.523], ["C", 6.086, 0.657, 17.955], ["C", 3.642, 0.676, 17.923], ["C", 2.391, 2.836, 17.956], ["C", 0.006, 2.8, 17.354], ["C", 7.332, 2.821, 17.923], ["C", 4.868, 2.814, 18.198], ["C", 3.629, 4.945, 17.923], ["C", 1.247, 4.911, 17.207], ["C", -1.244, 4.9, 17.208], ["C", 6.126, 4.947, 17.954], ["Rh", -3.722, 7.395, 20.055], ["Rh", 6.709, 4.802, 20.078], ["Rh", 7.53, 2.175, 20.023], ["Rh", 3.387, 7.96, 20.054], ["Rh", 4.087, 5.442, 20.021], ["Rh", 4.865, 2.814, 20.278], ["Rh", 5.665, 0.224, 20.079], ["Rh", 1.466, 6.045, 20.18], ["Rh", 2.222, 3.417, 20.078], ["Rh", 2.979, 0.826, 20.022], ["Rh", -1.103, 6.688, 20.18], ["Rh", -0.375, 4.143, 20.179], ["Rh", 0.323, 1.521, 20.054], ["Rh", -2.641, 6.269, 22.272], ["Rh", -1.883, 3.672, 22.279], ["Rh", 8.61, 1.079, 22.253], ["Rh", 4.496, 6.923, 22.253], ["Rh", 5.233, 4.341, 22.317], ["Rh", 6.005, 1.732, 22.316], ["Rh", 1.873, 7.587, 22.271], ["Rh", 2.628, 4.974, 22.279], ["Rh", 3.359, 2.368, 22.316], ["Rh", -0.756, 8.229, 22.278], ["Rh", -0.004, 5.626, 22.299], ["Rh", 0.756, 3.019, 22.271], ["Rh", 1.491, 0.439, 22.253], ["Rh", -1.497, 5.203, 24.461], ["Rh", -0.752, 2.592, 24.46], ["Rh", -0.003, 0.004, 24.459], ["Rh", 5.617, 5.857, 24.457], ["Rh", 6.375, 3.252, 24.464], ["Rh", 7.125, 0.644, 24.456], ["Rh", 2.999, 6.495, 24.46], ["Rh", 3.734, 3.903, 24.464], ["Rh", 4.491, 1.29, 24.464], ["Rh", 0.377, 7.133, 24.461], ["Rh", 1.111, 4.544, 24.461], ["Rh", 1.856, 1.945, 24.456], ["Rh", -2.256, 7.792, 24.46]]}, "run_times": ["r²SCAN+rVV10 relaxation of a bulk crystal, in our DFT code (1 atoms): 7 s on 16 vCPUs (AMD EPYC).", "r²SCAN+rVV10 relaxation of a bulk crystal, in our DFT code (4 atoms): 7 s on 8 vCPUs (AMD EPYC).", "r²SCAN+rVV10 relaxation of the bulk crystals on their common plane lattice, in our DFT code (1 atoms): 31 s on 16 vCPUs (AMD EPYC).", "search for the stack's forms with the learned potentials PET-MAD-XS and PET-MAD, 2 runs (162 atoms): 2,109 to 2,190 s each on 16 vCPUs (AMD EPYC).", "r²SCAN+rVV10 relaxation of the stack, in our DFT code, 5 runs (160 to 162 atoms): 42 to 50 s each on one H200.", "r²SCAN+rVV10 single point of a strained bulk crystal, in our DFT code (1 atoms): 28 s on 16 vCPUs (AMD EPYC).", "r²SCAN+rVV10 single point, in our DFT code, 4 runs (65 to 162 atoms): 64 to 162 s each on one H200.", "r²SCAN+rVV10 relaxation of one of the parted halves, in our DFT code, 2 runs (65 to 97 atoms): 10 to 49 s each on one H200.", "rev-vdW-DF2 relaxation of a bulk crystal, in our DFT code (1 atoms): 9 s on 16 vCPUs (AMD EPYC).", "rev-vdW-DF2 single point, in our DFT code, 3 runs (65 to 162 atoms): 15 to 30 s each on one H200.", "vdW-DF-cx relaxation of a bulk crystal, in our DFT code (1 atoms): 8 s on 16 vCPUs (AMD EPYC).", "vdW-DF-cx single point, in our DFT code, 3 runs (65 to 162 atoms): 16 to 27 s each on one H200.", "r²SCAN transmission in our DFT code, 2 runs (292 atoms): 156 to 157 s each on one H200.", "PBEsol transmission in our DFT code (292 atoms): 143 s on one H200.", "LAK transmission in our DFT code (292 atoms): 193 s on one H200."]}